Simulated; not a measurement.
{"formula": "MgCdTe2", "space_group": "P3m1", "property": "point defect", "of": {"defect": "Te vacancy", "site": ["Te", "1a", 0, 0, 0.6266]}, "method": {"name": "HSE06 supercell at one k-point, with the atoms held where r²SCAN+rVV10 left them after a search in PBEsol, and corrected for its size", "program": "VASP 6.6.1, with our DFT code for the band gap and the permittivities, and pydefect 0.10.1 for the correction", "known_error": "Seven anion vacancies' levels were 0.5 eV from measured ones on average."}, "notes": ["Charges from +2 to −4 were calculated, in a supercell of 48 atoms whose images lie 11.8 Å apart. There, at one mean-value k-point, away from Γ, VASP relaxed 20 defect structures with PBEsol, and then, with r²SCAN+rVV10, the best at each charge that the defect held. A relaxation stops, often at its first step in the second functional, once it is predicted to gain under 4 meV more in the first or 8 meV in the second, and that gain is counted. One that runs out of steps may have up to 50 meV left. The size correction (after Kumagai and Oba) uses a static permittivity of 8.5 to 8.7 by axis. Of two sites it is on the one that is lowest at a charge of +2, by 0.51 eV in PBEsol. Its other charges were started only there, and on another site its levels may differ.", "Only the nearest neighbours are listed, so longer bonds may be left out.", "The remaining notes are on the crystal's structure and ground state.", "The gap in r²SCAN+rVV10 is typically 20 to 30% too narrow, by our tests.", "With spin–orbit coupling a gap in r²SCAN+rVV10 is usually too narrow, so it needn't be nearer the real one than the gap without."], "caution": "Some of these results are doubtful; see the notes after them.", "values": {"host_band_gap_eV": 2.22, "stable_charges": [2, 0, -2], "further_charges_may_be_stable": true, "transition_levels": [{"charges": "+2/0", "above_valence_band_eV": 1.19, "below_conduction_band_eV": 1.03}, {"charges": "0/-2", "above_valence_band_eV": 2.11, "below_conduction_band_eV": 0.11}]}, "structure": {"cell": {"a": 4.584, "c": 7.483}, "sites": [["Mg", "1a", 0, 0, 0], ["Cd", "1b", "1/3", "2/3", 0.4951], ["Te", "1a", 0, 0, 0.6266], ["Te", "1b", "1/3", "2/3", 0.1175]], "relaxed_in": "r²SCAN+rVV10", "starting_structure": "a calculated one from the Alexandria database"}, "ground_state": {"method": "r²SCAN+rVV10", "program": "our DFT code", "energy_above_hull_meV_per_atom": 4, "magnetic_order": "none"}, "notes_on_the_results": {"notes": ["VASP then ran HSE06 on six of the defect's structures and on the perfect cell, with the atoms held. Those are the states that were stable in r²SCAN or might become so, and the hybrid hasn't tested any other charge. The valence-band top is the perfect cell's highest level, moved by r²SCAN's step from its k-point to the true top, and the gap of 2.2 eV is HSE06's by our DFT code. These values leave out spin–orbit coupling, which narrows the ground state's gap by 0.25 eV.", "As the Fermi level rises through the gap, the defect's charge goes from +2 to 0, then −2. (+2/0) lies 1.19 eV above the valence-band top and 1.03 eV below the conduction-band bottom. It takes more than one electron at once (negative U), and there the charge +1 lies 0.51 eV higher. (0/−2) lies 2.11 eV above the valence-band top and 0.11 eV below the conduction-band bottom. It takes more than one electron at once, but there the charge −1 lies 0.05 eV higher, so near that a negative U isn't shown.", "Counting from the valence-band top, the study from r²SCAN+rVV10's energies, in the same gap, has (+2/0) at 0.97 eV; (0/−2) at 2.01 eV.", "At a charge of +2, one Mg atom nearby moves 1.4 Å away from the site, and then has 4 Te at 2.73 to 3.13 Å. At a charge of 0, one Mg atom nearby moves 1.5 Å away from the site, and then has 4 Te at 2.75 to 3.04 Å. At a charge of −2, one Cd atom nearby moves 1.4 Å towards the site, and then has 1 Mg at 2.90 Å, 2 Te at 3.02 to 3.12 Å and 1 Cd at 3.19 Å, while one other Cd atom moves 1.3 Å towards the site.", "That near the conduction-band bottom, and at so high a charge, (0/−2) may not lie in the gap at all, given the error of the correction for the cell's size.", "Another form of this crystal is 1 meV per atom lower, so this one may be unstable to a distortion that this supercell can't hold."]}, "run_times": {"this_property": ["Our DFT code, r²SCAN single point, 2 runs (4 atoms): 5 s (75 k-points) and 7 s (320 k-points) on 4 vCPUs (AMD EPYC).", "Our DFT code, r²SCAN single point with band energies, 3 runs (4 atoms): from 5 s (75 k-points, bands at 7 k-points) to 9 s (75 k-points, bands at 68 k-points) on 4 vCPUs (AMD EPYC), summing to 22 s.", "Our DFT code, HSE06 single point with band energies (4 atoms, 75 k-points, bands at 1 k-point): 17 s on 16 vCPUs (AMD EPYC).", "Our DFT code, r²SCAN DFPT Γ-point phonons, permittivity and Born charges with their ground state (4 atoms, 144 k-points, further k-points of its own for the field's response): 69 s on 4 vCPUs (AMD EPYC).", "pydefect, finite-size charge corrections, 31 runs: 2 to 5 s each on 4 vCPUs, summing to 87 s.", "Its runs, timed or not, include those on the perfect crystal, and the semilocal search for the defect's structures."]}}